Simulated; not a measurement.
{"formula": "Ac2PuH8", "space_group": "Immm", "property": "effective masses", "method": {"name": "r²SCAN without spin–orbit coupling or phonons, as the bare bands' conductivity masses, averaged over each edge's carriers at 300 K", "program": "The DFT code and BoltzTraP2 26.3.1"}, "notes": ["A carrier's mass is the harmonic mean over directions.", "The distance to the next band is the least at one k-point, among the states within 0.1 eV of the edge.", "The masses are averaged over magnetic domains.", "The moments are held in their order, which a real crystal may have lost at 300 K. Another order, even of nearly the same energy, can halve or double a heavy mass.", "In reality an actinide's 5f bands are much changed by spin–orbit coupling and by correlation, which are left out, so the figures for any edge that is made of them are only a rough guide.", "The remaining notes are on the crystal's structure and ground state.", "A partly filled 5f shell has several states in r²SCAN, and a calculation can end in one that is up to 0.1 eV per atom above the lowest, with another gap and another ranking of the magnetic orders.", "r²SCAN puts the filled 5f levels of plutonium too high and the empty ones too low, so the real gap may be much wider than r²SCAN's.", "With spin–orbit coupling a gap in r²SCAN is usually too narrow, so it needn't be nearer the real one than the gap without.", "r²SCAN can choose the wrong magnetic order, or give one to a crystal that really has none."], "caution": "Some of these results are doubtful; see the notes after them.", "values": {"electron_mass_mₑ": 3.6, "electron_masses_by_direction_mₑ": {"along a": 3.1, "along b": 3.5, "along c": 4.5}, "electron_density_of_states_mass_mₑ": 6.1, "effective_density_of_conduction_states_at_300_K_per_cm3": 3.8e+20, "distance_to_the_next_conduction_band_of_its_spin_eV": 0.01, "hole_mass_mₑ": 7.1, "hole_masses_by_direction_mₑ": {"along a": 5.1, "along c": 6.0, "along b": 17}, "hole_density_of_states_mass_mₑ": 9.3, "effective_density_of_valence_states_at_300_K_per_cm3": 7.1e+20, "distance_to_the_next_valence_band_of_its_spin_eV": 0.03}, "structure": {"cell": {"a": 4.079, "b": 5.623, "c": 12.129}, "sites": [["Ac", "4i", 0, 0, 0.3294], ["Pu", "2a", 0, 0, 0], ["H", "4h", 0, 0.2561, 0.5], ["H", "4j", 0.5, 0, 0.1733], ["H", "8l", 0, 0.2523, 0.1515]], "relaxed_in": "r²SCAN", "starting_structure": "a calculated one from the Alexandria database"}, "ground_state": {"method": "r²SCAN", "program": "dft", "energy_above_hull_meV_per_atom": 37, "magnetic_order": "antiferromagnetic"}, "notes_on_the_results": {"notes": ["Spin–orbit coupling, which is left out, takes much of r²SCAN's gap, so the real masses may be far from these, and even several times lighter.", "HSE06 leaves no gap, so the real crystal may be a semimetal without these band edges.", "The magnetic cell is twice as large as the crystal's primitive cell. That folds the bands, so the next band can be the same one, brought from another wavevector.", "The remaining notes are on the crystal's structure and ground state.", "The ground state's moments on plutonium are the spins alone, without the orbital moments that spin–orbit coupling brings. The real moments on plutonium, and their order, may be quite different, or they may vanish."], "on_the_method": {"known_error": "We have no test on magnets or on bands as narrow as its electrons' and holes', whose masses depend strongly on the functional, and whose real carriers often hop as small polarons."}}, "run_times": {"this_property": ["r²SCAN single point with band energies, 7 runs (22 atoms, 144 k-points, spin-polarised): from 11 s (bands at 1 k-point) to 59 s (bands at 320 k-points) on 16 vCPUs, summing to 4.6 min.", "BoltzTraP2, band interpolation and Boltzmann transport (22 atoms, 12 bands, 625 irreducible k-points): 33 s on 4 vCPUs (Intel Xeon).", "Together these used 76 vCPU-minutes."]}}